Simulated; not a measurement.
{"formula": "MgSiAs2", "space_group": "I-42d", "property": "spin–orbit splittings at the band edges", "method": {"name": "r²SCAN with spin–orbit coupling", "program": "dft", "known_error": "In our tests on 11 semiconductors with no atom heavier than tellurium, r²SCAN's split-off energies were typically 5% under the measured ones (in Carrier and Wei, arXiv:cond-mat/0403409), while its gaps are usually too narrow, and its spin splittings have had only one test against measurement (Sakano et al., arXiv:1205.3005)."}, "notes": ["The bands, and so the gap, were made self-consistent with spin–orbit coupling, with no atom moved.", "The remaining notes are on the crystal's structure and ground state.", "The gap in r²SCAN is typically 20 to 30% too narrow, by our tests."], "structure": {"cell": {"a": 5.917, "c": 10.686}, "sites": [["Mg", "4a", 0, 0, 0], ["Si", "4b", 0, 0, 0.5], ["As", "8d", 0.2865, 0.25, 0.125]], "relaxed_in": "r²SCAN", "starting_structure": "a calculated one from the Materials Project"}, "values": {"r²SCAN_gap_without_the_coupling_eV": 1.52, "r²SCAN_gap_with_the_coupling_eV": 1.48, "valence_top_at": "Γ", "conduction_bottom_at": "Γ", "valence_split_off_energy_eV": 0.28, "valence_spin_splitting_meV": 4, "valence_spin_splitting_coefficient_α_eV_Å": 0.18, "conduction_spin_splitting_meV": 0, "conduction_spin_splitting_coefficient_α_eV_Å": "under 0.05"}, "measured": ["Measured: band gap 1.83 eV.", "Measured: optical gap 1.83 eV (at an unstated temperature)."], "ground_state": {"method": "r²SCAN", "program": "dft", "energy_above_hull_meV_per_atom": 0, "magnetic_order": "none"}, "notes_on_the_results": {"notes": ["Without the coupling, the valence edge at Γ has three levels within 287 meV. With it, the second pair of levels there lies 236 meV lower than the first, and the third 464 meV lower. That fits one threefold level which the crystal field has split, with a split-off energy of 281 meV, though the levels' orbitals weren't examined.", "Without the coupling, the conduction edge isn't a threefold level that lies clear of the other bands, so it gets no split-off energy.", "Spins at the valence edge: the band's two branches lie 4.1 meV apart. The edge lies 0.011 Å⁻¹ from Γ, where time reversal makes them meet, and under 1 meV higher than the band there. Near Γ they part by 2αk, with a linear coefficient α of 0.18 eV Å across [0 0 1] and next to nothing along it. The spins turn the opposite way to k as k goes round the point, in Dresselhaus's pattern. Their component along any one axis makes up at most 50% of their squared length, with each direction of k weighted by its splitting squared.", "Spins at the conduction edge: the band's two branches lie within 1 meV of each other. Near Γ they have no splitting that is linear in k, or one with a coefficient under 0.05 eV Å."]}, "run_times": {"this_property": ["r²SCAN+SOC single point with band energies (8 atoms, 75 k-points, with a search for the band edges): 61 s on 16 vCPUs (Intel Xeon)."]}}